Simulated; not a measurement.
{"material": "Ho on InAlP₂(001)", "family": "semiconductors under one contact", "design": {"semiconductor": "InAlP2", "face": "(001)", "contact": "Ho"}, "name": "Ho on InAlP₂(001)", "semiconductor": "InAlP2", "semiconductor_face": "(001)", "contact": "Ho", "contact_structure": "hcp", "contact_space_group": "P6_3/mmc", "spin": "none, so any magnetic order is left out", "terminating_element": null, "segregated_element": null, "method": "Periodic cells of alternating semiconductor and contact, each with two interfaces and its own orientation of the contact, which takes the strain. The learned potential PET-MAD chose each cell's endings and arrangement. Our DFT code then relaxed all but the semiconductor's middle in r²SCAN (PAW, 480 eV). A barrier joins r²SCAN's Fermi level to the bulk's HSE06 band edges through the electrostatic potential in that middle, with spin–orbit coupling in the valence edge. It and the interface energy are means of the cell's two interfaces. The interface energy is against the bulk semiconductor and the strained contact, whose strain energy is the learned potential's, at the chemical potentials given, which are in the middle of any range that is left free, and against the pure element for any added atoms. That with no reservoir has each cell at the potentials that favour it least, of those that the two crystals allow with the difference between the two mixed elements held as given. A relaxation has settled once its forces are under 0.12 eV/Å and the next step promises under 0.03 eV, or once they are under 0.35 eV/Å and two steps have gained under 0.03 eV.", "check_against_measurements": {"summary": "The calculated electron barriers were compared with 84 published values, for cleanly laid metals and a few silicides on 16 semiconductors, and their difference between two semiconductors under one contact was 0.42 eV off (root mean square), or 0.38 eV without two partly finished cases. Diamond, SiC, GaN and ZnO were then set aside, as their barriers had been 0.6 to 1.2 eV off in separate checks of changing the contact, and on the other eleven it was 0.30 eV off, against 0.58 eV for predicting none, with barriers that were 0.16 eV too low on average, and nearly 0.4 eV on ZnS, ZnTe and CdTe. The difference between two contacts on one III–V crystal was worse than predicting none, and so was that between two nitrides or other such compounds on Si or Ge. On Ge, counting a later comparison, six of the seven contacts that were calculated under 0.35 eV measure 0.49 to 0.60. The ordered alloys, InAs, GaSb, AlSb, AlP, BP, BAs, BeTe, CdSe, the polar faces of CdS, compound contacts on any of these but Si and Ge, hole barriers, interface energies and the effect of changing the face are unchecked.", "properties": {"electron barrier": {"bar": "missed, with an error in a change of 0.42 eV, against a bar of 0.40 and 1.50 for predicting no change, once two partly finished cases are counted", "least_change_taken_as_resolved": "0.45 eV"}}, "failed": {"a barrier's change between two contacts on one III–V crystal": "an error in a change of 0.22 eV, against a bar of 0.40 and 0.17 for predicting no change", "a barrier's change between two nitrides or other such compounds on Si or Ge": "an error in a change of 0.36 eV, against a bar of 0.40 and 0.26 for predicting no change"}}, "known_limit": "Where our DFT code holds a lanthanide's 4f shell in the core, it uses pslibrary's PAW files with an added f projector. That projector was set by agreement with VASP, so a repeat in VASP isn't wholly independent.", "notes": ["the 4f electrons of Ho are held in the core, as for a trivalent atom", "every interface is clean and at 0 K; the search lets the outer 3 to 4 Å of each crystal mix, which for a reactive metal can take up most or all of the contact, as that may be only 11 Å thick", "the search is short and can miss the lowest arrangement, and the barriers have no image lowering or band bending", "the k-mesh is shifted to leave out the zone's centre, so states at a band's very edge aren't sampled; a negative barrier means that the Fermi level lies in the band, and its size is rough", "VASP supplied the band edges' small steps from the k-mesh to the true extrema, and the spin–orbit shift", "the learned potential was given Y in place of Ho", "the two mixed elements' chemical potentials differ as the energies of formation of InP and AlP do, or as nearly as the contact allows", "InAlP₂ is an ordered crystal, which stands for the alloy with equal parts"], "caution": "Some of these results are doubtful; see the notes after them.", "electron_barrier_eV": 0.49, "hole_barrier_eV": 1.74, "hse06_band_gap_eV": 2.23, "interface_energy_J_per_m2": -2.97, "interface_energy_with_no_reservoir_J_per_m2": -2.66, "values_are": "means over the cells", "cells_without_a_result": 0, "barrier_standard_error_eV": 0.19, "barrier_standard_error_is": "from the difference between a cell's two interfaces", "chemical_potentials_against_the_elements_eV": {"In": -0.36, "Al": -1.1, "P": -0.36, "Ho": 0.0}, "cells": [{"contact_face": "(10-10)", "contact_strains_percent": [4.9, 2.0], "area_angstrom2": 64.4, "formula": "Al16Ho27In16P39", "electron_barrier_eV": 0.53, "hole_barrier_eV": 1.71, "interface_energy_J_per_m2": -3.09, "rough_electron_barriers_at_the_semiconductors_upper_and_lower_faces_from_the_field_in_its_middle_eV": [0.19, 0.87], "k_mesh": [6, 2, 1], "largest_force_eV_per_angstrom": 0.08, "relaxation_settled": true, "thickest_mixed_layer_angstrom": 6.9, "contact_atoms": 27, "contact_atoms_over_3.6_angstrom_from_the_semiconductors": 1, "structure_from_the_learned_potential": {"lattice_angstrom": [[4.012, 4.012, 0.0], [-8.024, 8.024, 0.0], [-3.695, 3.704, 36.779]], "species": ["P", "Ho", "Ho", "Ho", "P", "P", "P", "P", "Ho", "Ho", "Ho", "Ho", "Ho", "Ho", "In", "In", "In", "In", "P", "P", "P", "P", "Al", "Al", "Al", "Al", "P", "P", "P", "P", "In", "In", "In", "In", "P", "P", "P", "P", "Al", "Al", "Al", "Al", "P", "P", "P", "P", "In", "In", "In", "In", "P", "P", "P", "P", "Al", "Al", "Al", "Al", "P", "P", "P", "P", "In", "In", "In", "In", "P", "P", "P", "P", "Al", "Al", "Al", "Al", "Ho", "Ho", "P", "P", "Ho", "P", "Ho", "P", "Ho", "Ho", "Ho", "Ho", "P", "Ho", "P", "Ho", "Ho", "Ho", "Ho", "Ho", "Ho", "Ho", "Ho", "Ho"], "cartesian_positions_angstrom": [[3.6, 5.673, -17.282], [1.76, 3.81, -16.265], [-0.588, 6.647, -16.135], [-3.377, 9.26, -16.109], [0.071, 4.264, -13.935], [0.174, 8.129, -13.852], [-4.11, 8.058, -13.575], [4.057, 4.134, -13.33], [2.044, 6.116, -13.074], [-5.986, 10.207, -13.0], [-1.985, 6.115, -13.088], [-1.992, 10.019, -13.012], [-7.758, 8.006, -10.5], [-4.234, 8.104, -10.592], [1.811, 5.822, -9.964], [1.755, 2.619, -9.852], [-1.831, 6.166, -9.975], [-1.7, 9.443, -9.927], [-3.988, 10.031, -8.42], [-0.115, 1.938, -8.281], [-3.898, 6.108, -8.295], [-0.007, 6.023, -8.219], [-0.024, 3.984, -6.996], [-3.987, 4.061, -7.006], [-3.999, 11.983, -6.979], [-4.015, 8.089, -6.983], [-1.995, 8.048, -5.712], [-6.013, 8.024, -5.69], [2.002, 3.988, -5.711], [-2.008, 4.012, -5.679], [-2.006, 6.018, -4.14], [-2.006, 10.03, -4.14], [2.006, 2.006, -4.14], [2.006, 6.018, -4.14], [0.0, 6.018, -2.588], [-4.012, 6.018, -2.588], [-4.012, 10.03, -2.588], [0.0, 2.006, -2.588], [0.0, 8.024, -1.294], [-4.012, 8.024, -1.294], [0.0, 0.0, -1.294], [0.0, 4.012, -1.294], [-2.006, 8.024, 0.0], [-6.018, 8.024, 0.0], [2.006, 4.012, 0.0], [-2.006, 4.012, 0.0], [-2.006, 6.018, 1.552], [-2.006, 10.03, 1.552], [2.006, 2.006, 1.552], [2.006, 6.018, 1.552], [0.0, 6.018, 3.104], [-4.012, 6.018, 3.104], [-4.012, 10.03, 3.104], [0.0, 2.006, 3.104], [0.0, 8.024, 4.398], [-4.012, 8.024, 4.398], [0.0, 0.0, 4.398], [0.0, 4.012, 4.398], [-2.005, 7.99, 5.702], [-6.03, 8.003, 5.712], [1.993, 4.043, 5.705], [-1.978, 3.998, 5.739], [1.892, 2.026, 7.185], [-6.056, 5.972, 7.223], [-1.929, 6.019, 7.275], [-1.983, 1.992, 7.298], [-4.141, 10.018, 8.767], [0.086, 6.121, 8.97], [-4.012, 5.955, 8.764], [0.025, 1.939, 9.02], [-4.373, 7.956, 9.892], [-0.572, 4.097, 10.026], [-7.373, 7.811, 10.06], [-3.284, 4.187, 10.143], [-5.938, 10.046, 11.429], [-5.506, 6.519, 12.38], [0.036, 3.791, 12.297], [-3.396, 8.289, 12.018], [-1.954, 1.798, 11.453], [-8.088, 7.898, 12.352], [-1.603, 6.116, 12.676], [-3.679, 4.152, 12.489], [-4.051, 9.476, 14.488], [1.6, 4.106, 14.535], [-7.371, 9.114, 14.705], [-4.956, 4.423, 15.027], [-0.575, 5.73, 15.455], [-1.981, 3.364, 14.707], [-5.496, 7.094, 15.254], [-0.303, 3.652, 17.616], [-2.999, 6.41, 16.907], [-5.701, 9.08, 17.654], [-3.674, 3.063, 17.876], [-6.31, 5.804, 17.663], [-1.011, 0.319, 17.818], [-2.258, 4.045, 21.013], [-5.376, 7.399, 20.768], [0.289, 1.777, 20.752]]}, "structure_relaxed_in_r2scan": {"lattice_angstrom": [[4.012, 4.012, 0.0], [-8.024, 8.024, 0.0], [-3.51, 3.712, 36.506]], "species": ["P", "Ho", "Ho", "Ho", "P", "P", "P", "P", "Ho", "Ho", "Ho", "Ho", "Ho", "Ho", "In", "In", "In", "In", "P", "P", "P", "P", "Al", "Al", "Al", "Al", "P", "P", "P", "P", "In", "In", "In", "In", "P", "P", "P", "P", "Al", "Al", "Al", "Al", "P", "P", "P", "P", "In", "In", "In", "In", "P", "P", "P", "P", "Al", "Al", "Al", "Al", "P", "P", "P", "P", "In", "In", "In", "In", "P", "P", "P", "P", "Al", "Al", "Al", "Al", "Ho", "Ho", "P", "P", "Ho", "P", "Ho", "P", "Ho", "Ho", "Ho", "Ho", "P", "Ho", "P", "Ho", "Ho", "Ho", "Ho", "Ho", "Ho", "Ho", "Ho", "Ho"], "cartesian_positions_angstrom": [[3.446, 5.71, -17.407], [1.652, 3.907, -16.249], [-0.812, 6.773, -16.093], [-3.546, 9.3, -15.895], [0.06, 4.103, -13.824], [0.16, 8.056, -13.758], [-3.978, 7.964, -13.372], [4.075, 4.059, -13.334], [2.045, 6.023, -13.114], [-5.901, 10.085, -13.027], [-1.933, 6.008, -13.033], [-1.973, 9.994, -12.968], [-7.745, 7.964, -10.53], [-4.22, 8.114, -10.549], [1.818, 5.78, -9.994], [1.747, 2.604, -9.912], [-1.804, 6.279, -9.938], [-1.694, 9.457, -9.882], [-3.998, 10.041, -8.407], [-0.106, 1.943, -8.296], [-3.875, 6.1, -8.257], [0.026, 6.021, -8.213], [-0.012, 3.976, -7.005], [-3.975, 4.052, -6.993], [-3.998, 12.002, -6.987], [-4.013, 8.083, -6.975], [-1.992, 8.047, -5.705], [-6.015, 8.027, -5.683], [2.007, 3.992, -5.707], [-1.992, 4.012, -5.668], [-2.006, 6.018, -4.14], [-2.006, 10.03, -4.14], [2.006, 2.006, -4.14], [2.006, 6.018, -4.14], [0.0, 6.018, -2.588], [-4.012, 6.018, -2.588], [-4.012, 10.03, -2.588], [0.0, 2.006, -2.588], [0.0, 8.024, -1.294], [-4.012, 8.024, -1.294], [0.0, 0.0, -1.294], [0.0, 4.012, -1.294], [-2.006, 8.024, 0.0], [-6.018, 8.024, 0.0], [2.006, 4.012, 0.0], [-2.006, 4.012, 0.0], [-2.006, 6.018, 1.552], [-2.006, 10.03, 1.552], [2.006, 2.006, 1.552], [2.006, 6.018, 1.552], [0.0, 6.018, 3.104], [-4.012, 6.018, 3.104], [-4.012, 10.03, 3.104], [0.0, 2.006, 3.104], [0.0, 8.024, 4.398], [-4.012, 8.024, 4.398], [0.0, 0.0, 4.398], [0.0, 4.012, 4.398], [-2.006, 7.992, 5.682], [-6.03, 8.018, 5.728], [1.994, 4.035, 5.689], [-1.99, 4.022, 5.734], [1.908, 2.052, 7.237], [-6.053, 5.956, 7.234], [-1.932, 6.046, 7.309], [-2.01, 1.989, 7.296], [-4.109, 10.01, 8.794], [0.071, 6.11, 8.997], [-4.024, 5.958, 8.788], [-0.018, 1.941, 8.962], [-4.443, 7.961, 9.897], [-0.583, 4.081, 10.008], [-7.318, 7.867, 9.996], [-3.279, 4.153, 10.127], [-5.891, 10.008, 11.558], [-5.473, 6.423, 12.428], [0.103, 3.858, 12.237], [-3.441, 8.261, 12.022], [-1.907, 1.825, 11.578], [-8.019, 7.915, 12.292], [-1.575, 6.179, 12.667], [-3.625, 4.164, 12.496], [-4.036, 9.436, 14.489], [1.577, 4.028, 14.54], [-7.404, 9.076, 14.705], [-5.033, 4.402, 15.075], [-0.586, 5.716, 15.353], [-1.982, 3.348, 14.697], [-5.469, 7.078, 15.212], [-0.261, 3.648, 17.544], [-3.008, 6.389, 16.769], [-5.704, 9.119, 17.582], [-3.636, 3.019, 17.712], [-6.433, 5.859, 17.613], [-1.044, 0.363, 17.735], [-2.277, 4.109, 20.643], [-5.232, 7.364, 20.539], [0.386, 1.771, 20.58]]}}, {"contact_face": "(10-10)", "contact_strains_percent": [-0.5, -3.2], "area_angstrom2": 96.6, "formula": "Al23Ho36In24P57", "electron_barrier_eV": 0.45, "hole_barrier_eV": 1.78, "interface_energy_J_per_m2": -2.85, "rough_electron_barriers_at_the_semiconductors_upper_and_lower_faces_from_the_field_in_its_middle_eV": [0.3, 0.61], "depth_of_the_deepest_atom_whose_bonding_differs_from_the_bulks_angstrom": 4.6, "k_mesh": [4, 4, 1], "largest_force_eV_per_angstrom": 0.077, "relaxation_settled": true, "thickest_mixed_layer_angstrom": 6.2, "contact_atoms": 36, "contact_atoms_over_3.6_angstrom_from_the_semiconductors": 1, "structure_from_the_learned_potential": {"lattice_angstrom": [[4.012, 8.024, 0.0], [-8.024, 8.024, 0.0], [-3.671, 0.889, 35.173]], "species": ["P", "Ho", "P", "Ho", "Ho", "P", "Ho", "P", "Ho", "Ho", "Ho", "Ho", "P", "In", "P", "Ho", "In", "P", "Ho", "P", "Ho", "Ho", "In", "In", "In", "In", "P", "Ho", "P", "P", "P", "P", "P", "Al", "Al", "Al", "Al", "Al", "Al", "P", "P", "P", "P", "P", "P", "In", "In", "In", "In", "In", "In", "P", "P", "P", "P", "P", "P", "Al", "Al", "Al", "Al", "Al", "Al", "P", "P", "P", "P", "P", "P", "In", "In", "In", "In", "In", "In", "P", "P", "P", "P", "P", "P", "Al", "Al", "Al", "Al", "Al", "Al", "P", "P", "P", "P", "P", "P", "In", "In", "In", "In", "In", "In", "P", "P", "P", "P", "P", "P", "Al", "Al", "Al", "Al", "Al", "Ho", "Ho", "Ho", "Ho", "Ho", "P", "P", "P", "P", "P", "P", "Ho", "Ho", "Ho", "Ho", "Ho", "Ho", "Ho", "Ho", "P", "Ho", "Ho", "Ho", "Ho", "Ho", "Ho", "Ho", "Ho", "Ho", "Ho"], "cartesian_positions_angstrom": [[1.501, 7.115, -15.606], [-4.042, 14.027, -15.499], [-3.675, 7.661, -14.757], [-3.061, 3.04, -14.762], [0.514, 4.484, -15.063], [-4.952, 11.351, -15.419], [-2.57, 10.267, -14.574], [-0.623, 2.057, -14.192], [-6.166, 8.933, -14.32], [-5.262, 5.408, -13.233], [-1.814, 6.344, -13.028], [2.022, 7.836, -12.992], [-3.523, 14.754, -12.883], [-0.645, 9.162, -12.362], [0.704, 5.422, -12.455], [-4.793, 12.258, -12.431], [-3.172, 3.8, -11.62], [-2.281, 11.195, -11.845], [-0.162, 3.023, -11.623], [-5.765, 9.69, -11.688], [-3.39, 8.914, -10.598], [-7.08, 7.687, -10.28], [-2.081, 5.992, -9.989], [1.701, 9.29, -10.076], [1.87, 6.11, -9.884], [-5.787, 11.128, -9.449], [-4.472, 6.71, -9.025], [-1.747, 12.168, -9.288], [0.011, 1.95, -8.531], [-0.196, 9.879, -8.421], [-3.926, 14.011, -8.294], [-0.137, 5.965, -8.277], [-3.737, 10.263, -8.215], [-4.111, 8.121, -7.126], [0.028, 3.924, -7.093], [-0.122, 7.967, -6.984], [-8.034, 8.019, -7.015], [-3.998, 12.146, -6.856], [0.153, 11.455, -6.765], [-1.886, 12.066, -5.722], [-6.044, 8.051, -5.71], [1.984, 4.007, -5.685], [1.961, 8.03, -5.74], [-1.904, 3.999, -5.698], [-2.129, 7.998, -5.717], [-2.006, 10.03, -4.14], [-6.018, 6.018, -4.14], [-6.018, 10.03, -4.14], [2.006, 6.018, -4.14], [2.006, 10.03, -4.14], [-2.006, 6.018, -4.14], [0.0, 10.03, -2.588], [-4.012, 6.018, -2.588], [-4.012, 10.03, -2.588], [-4.012, 14.041, -2.588], [0.0, 2.006, -2.588], [0.0, 6.018, -2.588], [0.0, 12.035, -1.294], [-4.012, 8.024, -1.294], [-4.012, 12.035, -1.294], [0.0, 0.0, -1.294], [0.0, 4.012, -1.294], [0.0, 8.024, -1.294], [-2.006, 12.035, 0.0], [-6.018, 8.024, 0.0], [2.006, 4.012, 0.0], [2.006, 8.024, 0.0], [-2.006, 4.012, 0.0], [-2.006, 8.024, 0.0], [-2.006, 10.03, 1.552], [-6.018, 6.018, 1.552], [-6.018, 10.03, 1.552], [2.006, 6.018, 1.552], [2.006, 10.03, 1.552], [-2.006, 6.018, 1.552], [0.0, 10.03, 3.104], [-4.012, 6.018, 3.104], [-4.012, 10.03, 3.104], [-4.012, 14.041, 3.104], [0.0, 2.006, 3.104], [0.0, 6.018, 3.104], [0.0, 12.035, 4.398], [-4.012, 8.024, 4.398], [-4.012, 12.035, 4.398], [0.0, 0.0, 4.398], [0.0, 4.012, 4.398], [0.0, 8.024, 4.398], [-2.017, 12.048, 5.705], [-6.012, 8.037, 5.699], [2.006, 3.971, 5.73], [2.001, 8.019, 5.73], [-1.998, 3.995, 5.714], [-2.006, 7.972, 5.675], [-2.078, 9.98, 7.152], [-6.03, 6.051, 7.233], [-1.842, 5.998, 7.246], [2.023, 10.035, 7.285], [-6.13, 9.99, 7.293], [1.951, 5.984, 7.255], [-0.124, 10.103, 8.774], [-3.906, 6.09, 8.782], [-4.05, 14.149, 8.864], [-0.034, 2.149, 8.923], [-4.03, 10.002, 8.896], [0.053, 6.06, 8.994], [-0.677, 12.155, 9.799], [-3.524, 12.115, 9.861], [0.622, 8.173, 9.941], [3.353, 8.168, 10.004], [-4.47, 7.977, 10.139], [-6.445, 10.084, 11.17], [-1.886, 5.867, 11.119], [-2.012, 9.858, 11.223], [1.915, 5.913, 11.453], [-6.129, 6.179, 11.777], [-4.196, 11.946, 12.157], [-0.121, 11.93, 12.069], [-0.092, 7.947, 12.218], [-0.078, 0.067, 12.395], [-3.742, 7.787, 12.447], [-0.118, 4.01, 12.424], [1.835, 10.013, 13.156], [-6.114, 11.424, 14.332], [-2.254, 11.73, 14.176], [-3.382, 5.483, 14.204], [-1.724, 8.75, 14.432], [0.016, 6.013, 14.393], [-4.337, 14.426, 14.817], [-5.238, 8.131, 15.056], [0.104, 10.815, 15.526], [0.536, 1.558, 17.537], [-2.216, 7.074, 17.019], [-3.996, 10.855, 17.073], [1.412, 8.402, 16.553], [-1.234, 13.272, 17.041], [-4.829, 8.3, 19.029], [1.495, 4.88, 17.371], [-0.764, 10.072, 18.329], [-3.979, 14.538, 18.604], [-1.827, 3.823, 17.08]]}, "structure_relaxed_in_r2scan": {"lattice_angstrom": [[4.012, 8.024, 0.0], [-8.024, 8.024, 0.0], [-3.773, 1.05, 34.879]], "species": ["P", "Ho", "P", "Ho", "Ho", "P", "Ho", "P", "Ho", "Ho", "Ho", "Ho", "P", "In", "P", "Ho", "In", "P", "Ho", "P", "Ho", "Ho", "In", "In", "In", "In", "P", "Ho", "P", "P", "P", "P", "P", "Al", "Al", "Al", "Al", "Al", "Al", "P", "P", "P", "P", "P", "P", "In", "In", "In", "In", "In", "In", "P", "P", "P", "P", "P", "P", "Al", "Al", "Al", "Al", "Al", "Al", "P", "P", "P", "P", "P", "P", "In", "In", "In", "In", "In", "In", "P", "P", "P", "P", "P", "P", "Al", "Al", "Al", "Al", "Al", "Al", "P", "P", "P", "P", "P", "P", "In", "In", "In", "In", "In", "In", "P", "P", "P", "P", "P", "P", "Al", "Al", "Al", "Al", "Al", "Ho", "Ho", "Ho", "Ho", "Ho", "P", "P", "P", "P", "P", "P", "Ho", "Ho", "Ho", "Ho", "Ho", "Ho", "Ho", "Ho", "P", "Ho", "Ho", "Ho", "Ho", "Ho", "Ho", "Ho", "Ho", "Ho", "Ho"], "cartesian_positions_angstrom": [[1.461, 7.162, -15.559], [-4.103, 13.966, -15.421], [-3.709, 7.613, -14.648], [-3.096, 2.944, -14.681], [0.499, 4.463, -15.001], [-5.003, 11.342, -15.191], [-2.658, 10.167, -14.492], [-0.654, 1.984, -14.181], [-6.191, 8.872, -14.282], [-5.358, 5.266, -13.194], [-1.87, 6.234, -13.037], [1.983, 7.751, -12.918], [-3.564, 14.699, -12.846], [-0.682, 9.139, -12.309], [0.618, 5.366, -12.446], [-4.884, 12.211, -12.395], [-3.214, 3.903, -11.471], [-2.408, 11.116, -11.843], [-0.232, 2.979, -11.673], [-5.846, 9.641, -11.67], [-3.493, 8.881, -10.621], [-7.184, 7.706, -10.273], [-2.023, 6.094, -9.968], [1.655, 9.373, -10.126], [1.952, 6.06, -9.9], [-5.821, 11.106, -9.466], [-4.482, 6.704, -9.002], [-1.756, 12.157, -9.365], [0.018, 1.962, -8.477], [-0.183, 9.927, -8.399], [-3.867, 14.02, -8.244], [-0.08, 6.008, -8.273], [-3.736, 10.257, -8.256], [-4.115, 8.139, -7.144], [0.035, 3.949, -7.103], [-0.098, 8.005, -6.985], [-7.996, 8.032, -6.992], [-3.986, 12.133, -6.874], [0.155, 11.506, -6.76], [-1.895, 12.056, -5.697], [-6.019, 8.051, -5.682], [1.996, 4.01, -5.684], [1.977, 8.034, -5.726], [-1.895, 4.012, -5.688], [-2.121, 8.005, -5.721], [-2.006, 10.03, -4.14], [-6.018, 6.018, -4.14], [-6.018, 10.03, -4.14], [2.006, 6.018, -4.14], [2.006, 10.03, -4.14], [-2.006, 6.018, -4.14], [0.0, 10.03, -2.588], [-4.012, 6.018, -2.588], [-4.012, 10.03, -2.588], [-4.012, 14.041, -2.588], [0.0, 2.006, -2.588], [0.0, 6.018, -2.588], [0.0, 12.035, -1.294], [-4.012, 8.024, -1.294], [-4.012, 12.035, -1.294], [0.0, 0.0, -1.294], [0.0, 4.012, -1.294], [0.0, 8.024, -1.294], [-2.006, 12.035, 0.0], [-6.018, 8.024, 0.0], [2.006, 4.012, 0.0], [2.006, 8.024, 0.0], [-2.006, 4.012, 0.0], [-2.006, 8.024, 0.0], [-2.006, 10.03, 1.552], [-6.018, 6.018, 1.552], [-6.018, 10.03, 1.552], [2.006, 6.018, 1.552], [2.006, 10.03, 1.552], [-2.006, 6.018, 1.552], [0.0, 10.03, 3.104], [-4.012, 6.018, 3.104], [-4.012, 10.03, 3.104], [-4.012, 14.041, 3.104], [0.0, 2.006, 3.104], [0.0, 6.018, 3.104], [0.0, 12.035, 4.398], [-4.012, 8.024, 4.398], [-4.012, 12.035, 4.398], [0.0, 0.0, 4.398], [0.0, 4.012, 4.398], [0.0, 8.024, 4.398], [-2.013, 12.036, 5.707], [-6.01, 8.063, 5.687], [2.0, 3.976, 5.721], [2.0, 8.036, 5.742], [-1.992, 4.01, 5.696], [-2.004, 7.965, 5.668], [-2.063, 9.958, 7.18], [-6.004, 6.067, 7.218], [-1.847, 5.993, 7.277], [2.033, 10.077, 7.31], [-6.118, 10.005, 7.332], [1.944, 5.979, 7.269], [-0.114, 10.09, 8.793], [-3.915, 6.083, 8.79], [-4.017, 14.097, 8.812], [-0.027, 2.102, 8.97], [-4.012, 9.978, 8.909], [0.053, 6.015, 9.006], [-0.673, 12.14, 9.817], [-3.49, 12.089, 9.878], [0.608, 8.131, 9.933], [3.361, 8.084, 9.978], [-4.48, 7.955, 10.138], [-6.476, 10.043, 11.261], [-1.86, 5.886, 11.202], [-1.992, 9.855, 11.324], [1.898, 5.901, 11.537], [-6.122, 6.155, 11.792], [-4.161, 11.967, 12.166], [-0.094, 11.947, 12.073], [-0.076, 7.926, 12.205], [-0.113, 0.005, 12.336], [-3.75, 7.762, 12.436], [-0.116, 3.999, 12.424], [1.787, 9.988, 13.134], [-6.077, 11.528, 14.312], [-2.194, 11.666, 14.209], [-3.396, 5.477, 14.224], [-1.722, 8.691, 14.355], [-0.003, 5.911, 14.474], [-4.33, 14.466, 14.763], [-5.222, 8.236, 14.955], [0.212, 10.753, 15.403], [0.531, 1.587, 17.294], [-2.276, 7.092, 16.872], [-4.029, 10.902, 16.991], [1.401, 8.357, 16.503], [-1.422, 13.382, 16.989], [-4.95, 8.376, 18.842], [1.557, 4.907, 17.352], [-0.82, 10.182, 18.044], [-4.077, 14.671, 18.479], [-1.817, 3.852, 17.039]]}}], "notes_on_the_results": {"notes": ["in cells 1 and 2 the two interfaces together are rich in the semiconductor's anions, as the search could choose among a face's endings and add atoms; a real contact with fewer to draw on could have another barrier", "in all of its cells the two crystals have mixed, so the interface isn't abrupt: the barrier there is that of the mixed layer found, and not of the contact's own crystal and face, and the interface energy includes the heat of that reaction, as far as this thin cell and short search let it go", "the search could add or remove atoms at the chemical potentials given, as if from a reservoir, and the interface energy includes what that gained; had the two crystals been their only source, with pure elements left over or the alloy's proportions shifted, the same cells would give −2.66 J/m², or less if those elements reacted in turn", "in cell 2 the thin contact has sheared, changed its structure or lost its order, as most atoms in its middle have left its crystal's sites, and the interface energy includes what that gained", "along (001) this ordered alloy is a stack of pure planes, and the search tried only three of each face's four endings, so which parent compound's layer meets the contact, and a surplus of up to a plane, may come from that limit or from only a slight preference"]}, "run_times": ["structure search with the learned potential PET-MAD, 3 runs (98 to 147 atoms): 542 to 706 s each on 16 vCPUs (AMD EPYC).", "r²SCAN relaxation in our DFT code, 2 runs (98 to 140 atoms): 83 to 185 s each on 16 vCPUs (AMD EPYC).", "r²SCAN single point in our DFT code (98 atoms): 330 s on 16 vCPUs (Intel Xeon).", "r²SCAN single point in our DFT code (140 atoms): 210 s on 16 vCPUs (AMD EPYC)."]}